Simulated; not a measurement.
{"formula": "Ba2LuIrO6", "space_group": "Fm-3m", "property": "magnetic ground state among collinear orders", "method": {"name": "r²SCAN", "program": "our DFT code", "known_error": "On oxides and halides that come out as metals without a U in our tests, it told rightly whether a magnet has a net moment or is an antiferromagnet in 25 of 44, and gave moments to 32 of 38 that have no magnetic order. Its competing phases and elements may have used any of our builds. Put on one zero, their energies agreed within 0.13 meV per atom in nine of ten, but about one magnetic run in fifty ended in another state."}, "notes": ["The moments are spins alone, and a site's is that within a sphere whose radius is about 0.4 of its atom's shortest bond. That holds only a third to three quarters of a 4d or 5d ion's spin.", "The values with spin–orbit coupling rest on a further run, with no atom moved and the spins started along c. All the others leave it out.", "Without a U, r²SCAN can turn an insulating oxide or halide with moments into a metal.", "The magnetic orders were compared without spin–orbit coupling, which is strong on Ir, and can change which is lowest.", "r²SCAN can give a metal moments that are too large, or that the real one lacks, and can choose the wrong order."], "caution": "Some of these results are doubtful; see the notes after them.", "values": {"magnetic_order": "ferromagnetic", "kind_of_order_is_decided_in_this_method": true, "net_moment_μB_per_formula_unit": 2.0, "magnetisation_T": 0.16, "site_moments_μB": {"Ir": 0.84, "O": 0.12}, "spin_polarisation_at_fermi_level_percent": -100, "whole_band_gap_of_the_insulating_spin_eV": 3.34, "with_spin_orbit": {"sizes_of_spin_moments_μB": {"Ir": 0.73}, "net_spin_moment_μB_per_formula_unit": 1.75}, "without_it_on_the_same_k_points": {"sizes_of_spin_moments_μB": {"Ir": 0.84}, "net_spin_moment_μB_per_formula_unit": 2.0}, "list_of_orders": [{"order": "parallel spins", "energy_meV_per_magnetic_atom": 0}, {"order": "spins opposed in 1/4 of the Ir–Ir pairs at 5.86 Å", "energy_meV_per_magnetic_atom": 20}, {"order": "spins opposed in half of the Ir–Ir pairs at 5.86 Å", "energy_meV_per_magnetic_atom": 50}, {"order": "spins opposed in 2/3 of the Ir–Ir pairs at 5.86 Å", "energy_meV_per_magnetic_atom": 101}]}, "structure": {"cell": {"a": 8.285}, "sites": [["Ba", "8c", 0.25, 0.25, 0.25], ["Lu", "4a", 0, 0, 0], ["Ir", "4b", 0.5, 0.5, 0.5], ["O", "24e", 0.2623, 0, 0]], "relaxed_in": "r²SCAN", "starting_structure": "a calculated one from the Open Quantum Materials Database"}, "ground_state": {"method": "r²SCAN", "program": "our DFT code", "energy_above_hull_meV_per_atom": 0}, "repeats": [{"of": "relaxation and ground state", "report": ["VASP relaxed Ba₂LuIrO₆ again in r²SCAN, from our DFT code's structure but with its own starting spins, with VASP's own PAW files and energies of the elements. Our DFT code's values are in brackets.", "It has space group Fm-3m, with a = 8.297 Å (8.285 Å), and no atom shifted by more than 0.004 Å within the cell.", "Formation energy: −2.633 eV per atom (−2.635).", "Volume: 14.28 Å³ per atom (14.22).", "Gap: 0.00 eV (0.00).", "Net moment: 2.00 μB per formula unit (2.00).", "Largest site moment: 0.85 μB (0.84).", "Magnetism: ferromagnetic, with a net moment of 2.00 μB per formula unit (μ₀M = 0.163 T). The moments within atomic spheres, whose radii are about 0.4 of each atom's shortest bond and so grow with it, are Ir 0.85, O 0.12 μB.", "This is the lowest state found from nine collinear starts. On the structure relaxed from parallel spins, rougher runs with fewer k-points give the states these energies in meV per Ir, by the share of Ir–Ir pairs that are opposed: parallel, 0; 1/4 at 5.87 Å, +21; half at 5.87 Å, +50; 2/3 at 5.87 Å, +103. With each relaxed and with the full k-points, the best other state of short period (half at 5.87 Å) lies 51 meV per Ir higher. An order that turns over less often, as with two layers up and two down, or unevenly, as with one spin in four, lies closer to parallel spins, at +23 meV per Ir with the full k-points, but isn't counted as the best other state. The list leaves out the state without moments, which lies at +285.", "The written symmetry leaves electrons in a partly filled degenerate level, so strains that split it were tried too, and led to this state. The crystal then relaxed back to that symmetry, or nearly."], "run_times": {"this_calculation": ["VASP, r²SCAN single point, 11 runs (10 atoms): from 2.2 min (5×5×5 k-mesh, light settings) to 8.9 min (7×7×7 k-mesh, spin-polarised) on 4 vCPUs, summing to 56 min.", "VASP, r²SCAN single point, 6 runs (spin-polarised): from 4.5 min (20 atoms, 108 k-points, light settings) to 51 min (40 atoms, 128 k-points) on 16 vCPUs, summing to 1.7 h.", "The learned potential PET-OMat, finite-difference Hessian to precondition DFT's relaxation, 4 runs: from 8 s (10 atoms) to 11 s (20 atoms) on 4 vCPUs, summing to 38 s.", "VASP, r²SCAN relaxation, 2 runs (10 atoms, 5×5×5 k-mesh, spin-polarised): 4.3 min (2 steps) and 14 min (6 steps) on 16 vCPUs.", "VASP, r²SCAN relaxation, 2 runs (spin-polarised, 2 steps): 16 min (20 atoms, 196 k-points) and 20 min (40 atoms, 49 k-points) on 32 vCPUs.", "VASP, r²SCAN single point with band energies (10 atoms, 7×7×7 k-mesh, bands at 179 k-points, spin-polarised): 19 min on 16 vCPUs (AMD EPYC).", "Together these used 61 vCPU-hours."]}}], "notes_on_the_results": {"notes": ["By their coarse meshes of k-points, the list's energies can be several meV off.", "The polarisation is averaged over about 0.1 eV, and is negative since it favours the minority spin.", "This is the lowest state found from nine collinear starts. The list's distances and energies, per Ir, are from rougher runs with fewer k-points, on the structure relaxed from parallel spins. With the two compared states relaxed and with the full k-points, the best other state of short period (spins opposed in half of the pairs at 5.86 Å) lies 48 meV per Ir higher. An order that turns over less often, as with two layers up and two down, or unevenly, as with one spin in four, lies closer to parallel spins, at +22 meV per Ir with the full k-points, but isn't counted as the best other state. The list leaves out the state without moments, which lies at +278.", "The Ir ions lie on a symmetry axis and, by a rough count from the net moment, may have their d level partly filled. Uniform strains that split it led to no clearly lower state, but no run started from a Jahn–Teller distortion that alternates from ion to ion. So r²SCAN could have missed a gap that needs such a distortion, or an order of the orbitals or charges.", "It is a half-metal, with its gap in the majority spin.", "By the formula's charges, its Ir has four 5d electrons, and in an octahedron spin–orbit coupling usually leaves such an ion with no moment (J = 0). So the real crystal may well have no moments on Ir, and no order of them. In our tests K₂OsBr₆ and Ba₂YIrO₆ kept their moments even with the coupling, though both are really non-magnetic (Warzanowski et al., doi:10.1103/PhysRevB.108.125120, 2023; and Hammerath et al., arXiv:1707.06027, 2017)."]}}